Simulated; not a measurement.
{"formula": "Ba3ZnTa2O9", "space_group": "P-3m1", "property": "infrared spectrum", "method": {"name": "r²SCAN, from the harmonic vibrations at Γ and the Born charges", "program": "dft", "known_error": "In our tests of r²SCAN on 200 measured infrared and Raman lines of 41 crystals, half of the frequencies were within 1.6% and nine in ten within 7%, soft ones worst, but no intensity was compared with a measurement."}, "notes": ["By symmetry, the optical modes are 4A1g + 5Eg, seen in Raman spectra alone; 7A2u + 9Eu, seen in infrared spectra alone; and 2A1u + A2g, seen in neither.", "Only a few kinds of bond are examined in naming a mode's motion, so it may also stretch others.", "The lines are at their harmonic, transverse frequencies. Stability away from Γ wasn't calculated. Intensities are areas, averaged over directions and for a mole of the formula as it's written. A relative one has the largest as 100, and is null where symmetry forbids the line. Brackets give the direction of the field that is absorbed. Only the main shares of the kinetic energy are given.", "The values leave out spin–orbit coupling.", "The remaining notes are on the crystal's structure and ground state.", "In a wide-gap oxide of Ti, V, Nb, Ta, Mo or W, the gap in r²SCAN is typically 0 to 15% below the measured edge of absorption, by our tests.", "With spin–orbit coupling a gap in r²SCAN is usually too narrow, so it needn't be nearer the real one than the gap without."], "values": {"infrared_active_lines": 16, "strongest_line_cm-1": 214, "its_intensity_km_per_mol": 3523, "total_intensity_km_per_mol": 16755, "highest_polar_longitudinal_frequency_cm-1": 812, "lines": [{"frequency_cm-1": 95, "symmetry": "A2u (∥ c)", "relative_intensity": 0, "raman_active": false, "kinetic_energy": "Ba 86%"}, {"frequency_cm-1": 98, "symmetry": "Eg", "relative_intensity": null, "raman_active": true, "kinetic_energy": "Ba 84%"}, {"frequency_cm-1": 102, "symmetry": "A1g", "relative_intensity": null, "raman_active": true, "kinetic_energy": "Ba 87%"}, {"frequency_cm-1": 107, "symmetry": "Eu (⊥ c)", "relative_intensity": 4, "raman_active": false, "kinetic_energy": "Ba 83%"}, {"frequency_cm-1": 129, "symmetry": "A2u (∥ c)", "relative_intensity": 8, "raman_active": false, "kinetic_energy": "Ba 59%, Ta 20%"}, {"frequency_cm-1": 131, "symmetry": "Eu (⊥ c)", "relative_intensity": 10, "raman_active": false, "kinetic_energy": "Ba 60%, Ta 18%"}, {"frequency_cm-1": 149, "symmetry": "Eu (⊥ c)", "relative_intensity": 50, "raman_active": false, "kinetic_energy": "Zn 45%, O 41%"}, {"frequency_cm-1": 153, "symmetry": "Eg", "relative_intensity": null, "raman_active": true, "kinetic_energy": "Ta 43%, O 43%"}, {"frequency_cm-1": 160, "symmetry": "A1u", "relative_intensity": null, "raman_active": false, "kinetic_energy": "O 100%"}, {"frequency_cm-1": 164, "symmetry": "A2u (∥ c)", "relative_intensity": 39, "raman_active": false, "kinetic_energy": "Zn 71%, O 21%"}, {"frequency_cm-1": 174, "symmetry": "A2g", "relative_intensity": null, "raman_active": false, "kinetic_energy": "O 100%"}, {"frequency_cm-1": 180, "symmetry": "Eu (⊥ c)", "relative_intensity": 62, "raman_active": false, "kinetic_energy": "O 83%, Zn 16%"}, {"frequency_cm-1": 210, "symmetry": "A1g", "relative_intensity": null, "raman_active": true, "kinetic_energy": "Ta 79%"}, {"frequency_cm-1": 214, "symmetry": "Eu (⊥ c)", "relative_intensity": 100, "raman_active": false, "kinetic_energy": "O 56%, Ta 28%"}, {"frequency_cm-1": 255, "symmetry": "Eg", "relative_intensity": null, "raman_active": true, "kinetic_energy": "O 62%, Ta 36%"}, {"frequency_cm-1": 259, "symmetry": "Eu (⊥ c)", "relative_intensity": 16, "raman_active": false, "kinetic_energy": "O 96%"}, {"frequency_cm-1": 260, "symmetry": "A1u", "relative_intensity": null, "raman_active": false, "kinetic_energy": "O 100%"}, {"frequency_cm-1": 272, "symmetry": "A2u (∥ c)", "relative_intensity": 59, "raman_active": false, "kinetic_energy": "O 56%, Ta 33%"}, {"frequency_cm-1": 372, "symmetry": "Eg", "relative_intensity": null, "raman_active": true, "kinetic_energy": "O 97%"}, {"frequency_cm-1": 407, "symmetry": "Eu (⊥ c)", "relative_intensity": 0, "raman_active": false, "kinetic_energy": "O 100%"}, {"frequency_cm-1": 422, "symmetry": "A1g", "relative_intensity": null, "raman_active": true, "kinetic_energy": "O 94%"}, {"frequency_cm-1": 427, "symmetry": "A2u (∥ c)", "relative_intensity": 0, "raman_active": false, "kinetic_energy": "O 99%"}, {"frequency_cm-1": 514, "symmetry": "Eu (⊥ c)", "relative_intensity": 41, "raman_active": false, "kinetic_energy": "O 100%", "motion": "stretches Ta–O"}, {"frequency_cm-1": 545, "symmetry": "Eg", "relative_intensity": null, "raman_active": true, "kinetic_energy": "O 95%", "motion": "stretches Ta–O"}, {"frequency_cm-1": 559, "symmetry": "A2u (∥ c)", "relative_intensity": 44, "raman_active": false, "kinetic_energy": "O 97%", "motion": "stretches Ta–O"}, {"frequency_cm-1": 612, "symmetry": "Eu (⊥ c)", "relative_intensity": 42, "raman_active": false, "kinetic_energy": "O 97%", "motion": "stretches Ta–O"}, {"frequency_cm-1": 794, "symmetry": "A1g", "relative_intensity": null, "raman_active": true, "kinetic_energy": "O 97%", "motion": "stretches Ta–O"}, {"frequency_cm-1": 812, "symmetry": "A2u (∥ c)", "relative_intensity": 0, "raman_active": false, "kinetic_energy": "O 100%", "motion": "stretches Ta–O"}]}, "structure": {"cell": {"a": 5.784, "c": 7.115}, "sites": [["Ba", "1a", 0, 0, 0], ["Ba", "2d", "1/3", "2/3", 0.3384], ["Zn", "1b", 0, 0, 0.5], ["Ta", "2d", "1/3", "2/3", 0.8245], ["O", "3e", 0.5, 0, 0], ["O", "6i", 0.1724, 0.8276, 0.6765]], "relaxed_in": "r²SCAN", "starting_structure": "a calculated one from the Materials Project"}, "ground_state": {"method": "r²SCAN", "program": "dft", "energy_above_hull_meV_per_atom": 0, "magnetic_order": "none"}, "notes_on_the_results": {"notes": ["The Born charges, as means over directions and each element's atoms, are 2.78 for Ba, 3.02 for Zn, 6.59 for Ta and −2.73 for O. A line's dipole needn't follow from the mean Born charges, since their principal values run from −5.12 to −1.84 for O."]}, "run_times": {"this_property": ["r²SCAN DFPT Γ-point phonons, permittivity and Born charges with their ground state (15 atoms, 4×4×4 k-mesh, further k-points of its own for the field's response): 25 s on 16 vCPUs (AMD EPYC)."]}}